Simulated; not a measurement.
{"formula": "BaAl4Sb2O12", "space_group": "I4/m", "property": "Seebeck coefficient against doping and temperature", "of": {"carriers": "electrons"}, "method": {"name": "Boltzmann equation at a constant relaxation time, on r²SCAN's bands with spin–orbit coupling", "program": "The DFT code and BoltzTraP2 26.3.1", "known_error": "In our only tests with gaps over 1 eV in r²SCAN, on three oxides and TiCoSb, whose gaps reach 2.2 eV, it fell short of all 14 measured coefficients, typically by a third."}, "notes": ["BoltzTraP2 interpolated the bands from 60 k-points that symmetry leaves distinct, and misses further points near the edges by about 1 meV.", "Each mass is that of one parabolic band with as many electrons and the same conductivity or Seebeck coefficient.", "The values without an axis are for grains of all orientations side by side.", "While one sign of carrier conducts, the coefficient depends on how the relaxation time changes with energy, and not on its length. The second set of values has scattering in proportion to the density of states, which in doped crystals missed measurements by more, nearly always falling short, and sometimes had the wrong sign.", "The highest power factor is sought among the dopings of 10¹⁷ to 10²¹ per cm³ that give the coefficient the carriers' own sign, and leave the Fermi level within 0.5 eV of the gap.", "Doping only moves the Fermi level in the static crystal's bands, which is crude at 10²¹ per cm³. Phonon drag and polarons are left out, and whether the crystal can be so doped or so heated isn't calculated.", "The remaining notes are on the crystal's structure and ground state.", "The gap in r²SCAN is typically 20 to 30% too narrow, by our tests."], "caution": "Some of these results are doubtful; see the notes after them.", "values": {"net_doping_per_cm3": [1e+18, 1e+19, 1e+20, 1e+21], "seebeck_coefficient_microvolt_per_K": {"300 K": [-394, -204, -64, null], "600 K": [-485, -290, -118, null], "900 K": [-539, -342, -160, null]}, "seebeck_coefficient_with_scattering_by_density_of_states_microvolt_per_K": {"300 K": [-342, -159, -37, null], "600 K": [-432, -238, -76, null], "900 K": [-483, -287, -109, null]}, "seebeck_coefficient_by_axis_microvolt_per_K": {"a": {"300 K": [-393, -204, -64, null], "600 K": [-484, -289, -118, null], "900 K": [-538, -342, -160, null]}, "c": {"300 K": [-394, -204, -65, null], "600 K": [-485, -290, -119, null], "900 K": [-540, -343, -162, null]}}, "conductivity_over_relaxation_time_1e18_per_ohm_m_s": {"300 K": [0.059, 0.59, 5.4, null], "600 K": [0.056, 0.56, 5.2, null], "900 K": [0.053, 0.52, 4.9, null]}, "conductivity_over_relaxation_time_by_axis_1e18_per_ohm_m_s": {"a": {"300 K": [0.057, 0.56, 5.1, null], "600 K": [0.053, 0.53, 4.9, null], "900 K": [0.05, 0.5, 4.7, null]}, "c": {"300 K": [0.065, 0.64, 5.9, null], "600 K": [0.061, 0.61, 5.7, null], "900 K": [0.058, 0.58, 5.4, null]}}, "fermi_level_above_the_conduction_band_bottom_eV": {"300 K": [-0.05, 0.02, 0.16, null], "600 K": [-0.16, -0.04, 0.14, null], "900 K": [-0.29, -0.11, 0.12, null]}, "conductivity_mass_in_electron_masses": {"300 K": [0.47, 0.48, 0.52, null], "600 K": [0.5, 0.51, 0.54, null], "900 K": [0.53, 0.54, 0.57, null]}, "seebeck_mass_in_electron_masses": {"300 K": [0.46, 0.46, 0.47, null], "600 K": [0.47, 0.47, 0.48, null], "900 K": [0.47, 0.48, 0.48, null]}, "highest_power_factor_over_relaxation_time_1e10_W_per_m_K2_s": {"300 K": 2.8, "600 K": 7.4, "900 K": 13}, "doping_at_that_power_factor_per_cm3": {"300 K": 3e+19, "600 K": 7e+19, "900 K": 1e+20}, "seebeck_coefficient_at_that_power_factor_microvolt_per_K": {"300 K": -138, "600 K": -140, "900 K": -145}, "gap_of_these_bands_eV": 4.39}, "structure": {"cell": {"a": 9.88, "c": 8.784}, "sites": [["Ba", "4e", 0, 0, 0.2153], ["Al", "16i", 0.1499, 0.3341, 0.1654], ["Sb", "8h", 0.1628, 0.6495, 0], ["O", "8h", 0.1495, 0.1997, 0], ["O", "8h", 0.1582, 0.4525, 0], ["O", "16i", 0.0382, 0.6688, 0.1743], ["O", "16i", 0.1564, 0.2024, 0.3315]], "relaxed_in": "r²SCAN", "starting_structure": "a calculated one from the Materials Project"}, "ground_state": {"method": "r²SCAN", "program": "dft", "energy_above_hull_meV_per_atom": 0, "magnetic_order": "none"}, "notes_on_the_results": {"notes": ["The bands have a gap of 4.39 eV, against a gap of 4.38 eV without spin–orbit coupling.", "Within 0.3 eV of their bottom, the conduction bands have minima at Γ (one valley).", "A null Seebeck coefficient at one doping is where the Fermi level would lie over 0.5 eV beyond the gap, which wasn't calculated."]}, "run_times": {"this_property": ["r²SCAN+SOC single point with band energies, 3 runs (38 atoms, 3×3×3 k-mesh): from 30 s (bands at 21 k-points) to 53 s (bands at 45 k-points) on 16 vCPUs (AMD EPYC), summing to 1.9 min.", "BoltzTraP2, band interpolation and Boltzmann transport (38 atoms, 24 bands, 60 irreducible k-points): 6 s on 4 vCPUs (AMD EPYC).", "BoltzTraP2, band interpolation and search for valleys (38 atoms, 24 bands, 60 irreducible k-points): 2 s on 4 vCPUs (AMD EPYC).", "Together these used 31 vCPU-minutes."]}}